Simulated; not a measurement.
{"film": "amorphous SiO₂", "gas": "O₂", "method": "Plane-wave PAW DFT in VASP 6.6.1, at Γ, in fixed periodic cells with one neutral molecule or atom of the gas. The learned potential PET-MAD-S 1.6, with D3, proposed the sites and paths, and chose the optimiser's steps. It knows no spin, so it was shown N₂ in place of O₂. The search can therefore miss places where O₂ takes an electron from the film or reacts with it. Any structure here was then relaxed on r²SCAN+rVV10's own forces, with a cutoff of 400 eV and VASP's standard PAW datasets for most non-metals. Those settings also gave the vibrations, and leave multiple bonds such as N₂'s about 1% too long. Energies are single points at those structures, with more accurate datasets and a cutoff of 600 eV, in r²SCAN+rVV10, rev-vdW-DF2, PBE0-D3(BJ) and r²SCAN. The last lacks long-range dispersion, and any of them may prefer another site or path than the first's. O₂ is held in its triplet. Energies have no zero-point or thermal term, unless they say so.", "cells": "The film is modelled by 6 periodic cells, with no surface, which were chosen from 12 for a low energy, a wide gap and few dangling bonds. First the learned potential PET-MAD-S 1.6 quenched them from the melt at a median of about 80 K/ps, with springs to keep hot anions from pairing. r²SCAN, in an earlier build of our DFT code, then aged each by keeping whichever of over 100 local disturbances lowered it, and r²SCAN+rVV10 relaxed it to zero stress. This case tried 5 of them, with their atoms relaxed again in VASP.", "check_against_measurements": "This case is in the set that passed. r²SCAN+rVV10's medians, with zero-point energy, were compared with measurements by marks that were set beforehand. Plain, melt-quenched amorphous SiO₂ passes, against silica glass. For He, Ne, H₂, O₂, Ar and N₂ the barriers to diffusion are off by 0.11 eV (14%) on average, and the permeabilities, at 200 to 1,000 °C, by a factor of 5. With Kr too, the permeabilities' activation energies are off by 0.16 eV (19%). Ar's barriers are too high, and O₂'s and N₂'s too low. SiO₂ of ordinary density that was built by bond switching is too open: its permeabilities are about 30 times too high, and their activation energies just miss their mark of 25%. A looser set of four barriers to diffusion, whose real films may differ from these cells, is off by 44%, and misses its mark of 35%. He's in amorphous ZrSiO₄ is within 1%, and water's is too low by under 10% in SiO₂ and by about a quarter in porous SiCOH, but H₂'s in hydrogenated carbon is six times too high. Against membranes that probably have pores or defects, with no mark, the activation energies of He and H₂ in SiC:H are six to eight times too high, and in the most methylated SiCOH, He's is about 20% too high and CO₂'s a third of the measured one. So a deposited film may pass a gas far more easily than these cells do.", "known_errors": "These are of the barrier to permeation in r²SCAN+rVV10, with percentages of the values' mean size. A case's cells scatter by 0.42 eV (37%) on average, as a standard deviation, so a median of five is itself rough. In cells of 22 films, nearly all of light elements, eight k-points or single points in a second code (our DFT code) each moved it by under 0.01 eV (under 1%) on average. Relaxing at the final settings moved it by 0.02 eV (1%), mostly through one cell that fell by a fifth. In the learned potential, eight copies of the cell with one molecule lowered it by 0.04 eV (3%) on average, and by up to 0.12 eV, in the 20 that converged. A harder search from another seed gave the same value, to 0.03 eV, in 24 of 28 cells, a lower one in two, a higher one in one, and no path in one. ", "film_alone": {"atoms_in_a_cell": {"O": 72, "Si": 36}, "density_g_per_cm3": 2.27, "median_gap_at_Γ_eV": {"r²SCAN+rVV10": 6.23, "rev-vdW-DF2": 5.43, "PBE0-D3(BJ)": 8.24, "r²SCAN": 6.36}}, "definitions": "A cell's path is the lowest that was found on which the gas can go on without end, in any one direction, through the periodic film. A window is a narrow place between two voids, and a top is a maximum of the energy along a path. The barrier to permeation is the highest top's energy minus the free gas's, and is negative where the whole path lies below that. The barrier to diffusion is that top's energy minus the cell's lowest site's, for a gas that has come to equilibrium among the sites. The gas has to stay whole, with no new covalent bond, though it may bind to a metal's ion, and H₂O, NH₃, HF and H₂ to any cation. Nothing here includes pinholes, cracks, grain boundaries, pores wider than a cell or transport after a reaction, any of which can carry far more in a real film. The potential searched the windows, dropping any hop in which the gas reacts, and it alone shows that a path joins up. DFT converged those of its tops that could be the highest, and their rivals, and then relaxed to both sides of the highest. A ring is a loop of the film's bonds at that top. The gas is followed in straight lines from the top to the minima on both sides, and may cross the smallest ring well before or after the top, which counts only if that ring is still whole. A larger ring is also named if one was found around the gas at the top. A top's lowest vibration is taken for the one along the path, and is left out. The gas's vibrations are harmonic, with the film held. One whose force constant is negative or under 0.05 eV/Å² is listed as soft, and is raised to that wherever it's used. The film's strain energy is that of its atoms as they stand, with the gas taken away, minus the relaxed film's. Two of the film's atoms count as bonded up to 0.33 Å beyond their covalent radii's sum, but not a metal to a metal, Si or Ge, nor two cations that only share an edge. A bond is listed as broken or made only if their distance also changes by more than 0.5 Å.", "cells_with_a_value": 5, "median_barrier_to_permeation_eV": {"r²SCAN+rVV10": 0.45, "rev-vdW-DF2": 0.6, "PBE0-D3(BJ)": 0.66, "r²SCAN": 0.7}, "methods_with_dispersion_agree_on_that": {"on_the_sign": true, "spread_eV": 0.21, "as_a_percent_of_r²SCAN+rVV10's": 47}, "median_barrier_to_diffusion_eV": {"r²SCAN+rVV10": 0.75, "rev-vdW-DF2": 0.85, "PBE0-D3(BJ)": 0.89, "r²SCAN": 0.81}, "r²SCAN+rVV10's_medians_with_the_gas's_zero-point_energy_eV": {"permeation": 0.5, "diffusion": 0.78}, "rough_permeability": {"about": "By transition-state theory at each cell's highest top alone: (kT/h) × (q_top/q_gas) × exp(−E/kT) × L²/(3V) ÷ RT. E is the barrier to permeation with no zero-point energy, L the path's repeat and V the cell's volume. q_top is the partition function of the gas's vibrations there, less the lowest, and q_gas the free ideal gas's in a unit volume, both from the bottoms of their wells. Every method takes r²SCAN+rVV10's vibrations. For a dilute gas, the flux through a film is this times the difference in pressure, divided by the thickness. It leaves out other paths and tops, tunnelling, the film's own motion and any change in the film on heating. It's therefore uncertain by a power of ten at best, and by many where the barrier is high, the film is cold or the cells differ.", "median_log10_of_mol_per_m_s_Pa": {"25 °C": {"r²SCAN+rVV10": -23.9, "rev-vdW-DF2": -26.4, "PBE0-D3(BJ)": -27.4, "r²SCAN": -28.2}, "200 °C": {"r²SCAN+rVV10": -20.8, "rev-vdW-DF2": -22.3, "PBE0-D3(BJ)": -22.9, "r²SCAN": -23.5}, "400 °C": {"r²SCAN+rVV10": -19.1, "rev-vdW-DF2": -20.2, "PBE0-D3(BJ)": -20.6, "r²SCAN": -21.0}, "900 °C": {"r²SCAN+rVV10": -17.3, "rev-vdW-DF2": -17.9, "PBE0-D3(BJ)": -18.1, "r²SCAN": -18.4}}, "r²SCAN+rVV10's_in_each_cell": {"25 °C": [-23.6, -25.8, -26.5, -13.3, -23.9], "200 °C": [-20.5, -21.9, -22.4, -13.6, -20.8], "400 °C": [-18.9, -19.9, -20.2, -13.7, -19.1], "900 °C": [-17.1, -17.7, -17.9, -13.7, -17.3]}}, "by_cell": {"cell 1": {"search": "The potential tried 73 windows and relaxed 35 hops among 16 sites, in 28,331 force calls. The path repeats after 11.4 Å. DFT was run at 1 of its 3 tops, and at 2 of rival paths.", "highest_top": {"energy_above_the_free_gas_eV": {"r²SCAN+rVV10": 0.44, "rev-vdW-DF2": 0.6, "PBE0-D3(BJ)": 0.66, "r²SCAN": 0.7}, "r²SCAN+rVV10": {"it_is": "a converged saddle", "zero-point_energy_above_the_free_gas's_eV": 0.05, "gas's_wavenumbers_per_cm": [160, 160, 220, 250, 1610], "gas's_bonds_Å": [1.226], "nearest_contacts_Å": "O···O 2.59, O···O 2.66, O···O 2.72, O···O 2.82, O···O 2.84, O···O 2.86", "gas's_Bader_charge": -0.04, "gas's_share_of_its_free_spin": 0.98, "from_its_centre_to_the_untouched_film's_nearest_atom_Å": 2.1, "film's_largest_move_Å": "O 0.54", "film's_strain_energy_eV": 0.28, "film's_bonds_changed": "none", "gas's_atoms_from_its_centre_Å": "O -0.58 0.14 0.12; O 0.58 -0.14 -0.12", "film's_atoms_within_4_Å_of_that_centre": "O 0.35 1.97 -1.60; O 0.23 -1.74 1.98; O -0.65 -0.40 -2.54; O 1.29 0.75 2.52; O 0.13 -2.91 -0.41; Si -0.56 -2.75 1.03; O 0.81 2.75 0.88; Si -0.53 1.20 -2.70; Si 1.45 -0.85 2.54; O -2.07 -2.18 0.87; Si 0.45 2.10 2.30; O -1.12 1.65 2.46; Si 0.30 3.22 -0.58; O 2.73 -1.15 1.60; O -2.01 1.79 -2.58; O 2.43 -2.46 -1.47; Si 1.02 -3.24 -1.70; O -1.23 3.75 -0.44"}}, "barrier_to_diffusion_eV": {"r²SCAN+rVV10": 0.75, "rev-vdW-DF2": 0.85, "PBE0-D3(BJ)": 0.89, "r²SCAN": 0.81}, "the_step_across_that_top_in_r²SCAN+rVV10": {"gas's_move_Å": 5.3, "film's_largest_move_Å": 0.3, "smallest_ring_found_that_the_gas_passes_through": "Si₇O₇", "top_above_the_minima_on_its_two_sides,_at_the_relaxations'_settings_eV": [0.48, 0.64]}}, "cell 2": {"search": "The potential tried 71 windows and relaxed 17 hops among 23 sites, in 17,224 force calls. The path repeats after 11.6 Å. DFT was run at 1 of its 3 tops, and at 0 of rival paths.", "highest_top": {"energy_above_the_free_gas_eV": {"r²SCAN+rVV10": 0.57, "rev-vdW-DF2": 0.76, "PBE0-D3(BJ)": 0.73, "r²SCAN": 0.81}, "r²SCAN+rVV10": {"it_is": "a converged saddle", "zero-point_energy_above_the_free_gas's_eV": 0.05, "gas's_wavenumbers_per_cm": [130, 150, 270, 280, 1630], "gas's_bonds_Å": [1.224], "nearest_contacts_Å": "O···O 2.56, O···O 2.57, O···O 2.59, O···O 2.72, O···O 2.78, O···Si 2.89", "gas's_Bader_charge": -0.03, "gas's_share_of_its_free_spin": 0.99, "from_its_centre_to_the_untouched_film's_nearest_atom_Å": 2.25, "film's_largest_move_Å": "O 0.29", "film's_strain_energy_eV": 0.27, "film's_bonds_changed": "none", "gas's_atoms_from_its_centre_Å": "O -0.02 0.03 0.61; O 0.02 -0.03 -0.61", "film's_atoms_within_4_Å_of_that_centre": "O -2.37 0.76 -0.08; O 2.46 -0.44 0.16; O 0.73 -2.42 0.22; Si -1.73 2.24 -0.24; O -0.72 2.64 0.94; O -0.89 2.39 -1.62; Si 2.29 -2.05 -0.03; O 2.46 2.13 -0.71; Si 3.23 0.96 0.11; O -1.72 -2.88 -0.83; Si -0.41 -3.50 -0.10; Si -3.67 -0.07 -0.57; Si -0.19 2.92 2.44; O 1.33 2.44 2.62; O -1.52 0.71 -3.49; O -3.40 -1.14 -1.76; Si -0.93 2.19 -3.21"}}, "barrier_to_diffusion_eV": {"r²SCAN+rVV10": 0.87, "rev-vdW-DF2": 1.04, "PBE0-D3(BJ)": 0.97, "r²SCAN": 0.92}, "the_step_across_that_top_in_r²SCAN+rVV10": {"gas's_move_Å": 6.2, "film's_largest_move_Å": 0.2, "smallest_ring_found_that_the_gas_passes_through": "Si₉O₉", "top_above_the_minima_on_its_two_sides,_at_the_relaxations'_settings_eV": [0.86, 0.76]}}, "cell 3": {"search": "The potential tried 72 windows and relaxed 21 hops among 21 sites, in 20,463 force calls. The path repeats after 12.0 Å. DFT was run at 1 of its 7 tops, and at 0 of rival paths.", "highest_top": {"energy_above_the_free_gas_eV": {"r²SCAN+rVV10": 0.61, "rev-vdW-DF2": 0.8, "PBE0-D3(BJ)": 0.76, "r²SCAN": 0.84}, "r²SCAN+rVV10": {"it_is": "a converged saddle", "zero-point_energy_above_the_free_gas's_eV": 0.05, "gas's_wavenumbers_per_cm": [140, 190, 230, 250, 1630], "gas's_bonds_Å": [1.223], "nearest_contacts_Å": "O···O 2.56, O···O 2.59, O···O 2.62, O···O 2.68, O···O 2.89, O···O 2.91", "gas's_Bader_charge": -0.02, "gas's_share_of_its_free_spin": 0.98, "from_its_centre_to_the_untouched_film's_nearest_atom_Å": 2.06, "film's_largest_move_Å": "O 0.49", "film's_strain_energy_eV": 0.4, "film's_bonds_changed": "none", "gas's_atoms_from_its_centre_Å": "O 0.46 -0.35 -0.18; O -0.46 0.35 0.18", "film's_atoms_within_4_Å_of_that_centre": "O -1.41 -2.02 0.32; O 1.55 1.98 0.40; O -0.24 0.46 -2.57; O 2.52 -0.21 1.53; O -0.46 -0.99 2.76; Si -1.65 -1.69 1.90; O -0.50 3.09 -0.77; Si 1.12 2.92 -0.81; O -1.77 -1.56 -2.29; Si 2.74 1.35 1.25; Si 1.24 0.91 -3.03; Si -2.35 -2.24 -0.98; O -2.88 -0.67 1.88; O 1.65 2.21 -2.17; Si -1.44 -0.35 -3.28; O 2.38 -0.23 -2.90"}}, "barrier_to_diffusion_eV": {"r²SCAN+rVV10": 0.94, "rev-vdW-DF2": 1.07, "PBE0-D3(BJ)": 1.02, "r²SCAN": 0.97}, "the_step_across_that_top_in_r²SCAN+rVV10": {"gas's_move_Å": 5.0, "film's_largest_move_Å": 0.3, "smallest_ring_found_that_the_gas_passes_through": "Si₈O₈", "top_above_the_minima_on_its_two_sides,_at_the_relaxations'_settings_eV": [0.93, 0.61]}}, "cell 4": {"search": "The potential tried 70 windows and relaxed 16 hops among 25 sites, in 10,365 force calls. The path repeats after 12.0 Å. DFT was run at 2 of its 8 tops, and at 0 of rival paths.", "highest_top": {"energy_above_the_free_gas_eV": {"r²SCAN+rVV10": -0.1, "rev-vdW-DF2": 0.01, "PBE0-D3(BJ)": 0.01, "r²SCAN": 0.11}, "r²SCAN+rVV10": {"zero-point_energy_above_the_free_gas's_eV": 0.03, "gas's_wavenumbers_per_cm": [60, 70, 140, 190, 1630], "gas's_bonds_Å": [1.225], "nearest_contacts_Å": "O···O 2.73, O···O 2.74, O···O 2.92, O···O 2.93, O···O 2.94, O···O 3.04", "gas's_Bader_charge": -0.02, "gas's_share_of_its_free_spin": 0.99, "from_its_centre_to_the_untouched_film's_nearest_atom_Å": 2.66, "film's_largest_move_Å": "O 0.14", "film's_strain_energy_eV": 0.03, "film's_bonds_changed": "none", "gas's_atoms_from_its_centre_Å": "O -0.21 0.46 -0.35; O 0.21 -0.46 0.35", "film's_atoms_within_4_Å_of_that_centre": "O 1.58 -0.51 -2.18; O -2.66 0.57 0.85; O 2.59 1.31 -0.28; O -1.68 -1.40 2.38; Si 2.84 0.25 -1.50; O -2.68 -1.86 0.06; Si -2.84 -0.94 1.37; O -1.68 2.93 0.27; O 0.95 0.34 3.38; O 1.93 -1.91 2.39; Si -3.04 2.06 0.39; O -2.67 -1.28 -2.57"}}, "barrier_to_diffusion_eV": {"r²SCAN+rVV10": 0.17, "rev-vdW-DF2": 0.22, "PBE0-D3(BJ)": 0.19, "r²SCAN": 0.18}, "the_step_across_that_top_in_r²SCAN+rVV10": {"gas's_move_Å": 3.3, "film's_largest_move_Å": 0.2, "smallest_ring_found_that_the_gas_passes_through": "Si₉O₉", "top_above_the_minima_on_its_two_sides,_at_the_relaxations'_settings_eV": [0.18, 0.0]}}, "cell 5": {"search": "The potential tried 71 windows and relaxed 14 hops among 17 sites, in 15,392 force calls. The path repeats after 11.9 Å. DFT was run at 4 of its 6 tops, and at 0 of rival paths.", "highest_top": {"energy_above_the_free_gas_eV": {"r²SCAN+rVV10": 0.45, "rev-vdW-DF2": 0.59, "PBE0-D3(BJ)": 0.63, "r²SCAN": 0.7}, "r²SCAN+rVV10": {"it_is": "a converged saddle", "zero-point_energy_above_the_free_gas's_eV": 0.05, "gas's_wavenumbers_per_cm": [180, 200, 230, 250, 1630], "gas's_bonds_Å": [1.223], "nearest_contacts_Å": "O···O 2.52, O···O 2.52, O···O 2.63, O···O 2.78, O···O 2.85, O···O 3.04", "gas's_Bader_charge": -0.03, "gas's_share_of_its_free_spin": 0.98, "from_its_centre_to_the_untouched_film's_nearest_atom_Å": 2.25, "film's_largest_move_Å": "O 0.26", "film's_strain_energy_eV": 0.21, "film's_bonds_changed": "none", "gas's_atoms_from_its_centre_Å": "O -0.34 0.15 0.49; O 0.34 -0.15 -0.49", "film's_atoms_within_4_Å_of_that_centre": "O -0.62 -2.36 0.52; O -1.41 1.75 -1.12; O 2.09 0.75 1.28; O 0.91 2.57 -0.36; O 1.58 -1.70 1.95; O -1.51 -1.64 -2.07; Si 2.12 2.24 0.66; Si -1.36 -2.76 -0.88; Si -0.29 2.88 -1.37; Si 0.67 -2.90 1.37; Si 2.25 -0.33 2.46; O 1.72 -2.60 -1.94; Si -2.99 1.63 -1.41; O -3.33 0.26 -2.17; O 0.24 2.74 -2.89"}}, "barrier_to_diffusion_eV": {"r²SCAN+rVV10": 0.74, "rev-vdW-DF2": 0.81, "PBE0-D3(BJ)": 0.81, "r²SCAN": 0.77}, "the_step_across_that_top_in_r²SCAN+rVV10": {"gas's_move_Å": 4.7, "film's_largest_move_Å": 0.1, "smallest_ring_found_that_the_gas_passes_through": "Si₇O₇", "top_above_the_minima_on_its_two_sides,_at_the_relaxations'_settings_eV": [0.74, 0.55]}}}, "run_times": ["r²SCAN+rVV10 relaxation and vibrations of the free gas, in VASP (2 atoms): 442 s on 16 vCPUs (AMD EPYC).", "single points in r²SCAN+rVV10, then rev-vdW-DF2, then r²SCAN, then PBE0-D3(BJ), in VASP, 16 runs (2 to 110 atoms): 340 to 3,274 s each on 16 vCPUs (AMD EPYC, Intel Xeon).", "r²SCAN+rVV10 relaxation of the film alone, in VASP, 7 runs (108 atoms): 171 to 563 s each on 16 vCPUs (AMD EPYC, Intel Xeon).", "the search for sites and paths with the learned potential PET-MAD-S 1.6, 5 runs (110 atoms): 1,961 to 6,176 s each on 16 vCPUs (AMD EPYC).", "r²SCAN+rVV10 relaxation of the gas at a site, in VASP, 17 runs (110 atoms): 343 to 1,109 s each on 16 vCPUs (AMD EPYC, Intel Xeon).", "r²SCAN+rVV10 search for the saddle at a top, in VASP, 11 runs (110 atoms): 722 to 1,767 s each on 16 vCPUs (AMD EPYC, Intel Xeon).", "r²SCAN+rVV10 relaxations from both sides of the highest top, in VASP, 5 runs (110 atoms): 2,626 to 3,692 s each on 16 vCPUs (AMD EPYC, Intel Xeon).", "single points in r²SCAN+rVV10, in VASP, 10 runs (108 atoms): 200 to 416 s each on 16 vCPUs (AMD EPYC, Intel Xeon).", "r²SCAN+rVV10 vibrations of the gas in the held film, in VASP, 10 runs (110 atoms): 1,110 to 1,749 s each on 16 vCPUs (AMD EPYC, Intel Xeon)."]}